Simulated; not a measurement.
{"formula": "Ni3Sn4", "space_group": "C2/m", "property": "the elastic constants, and the bulk, shear and Young's moduli", "method": {"name": "small strains, starting from the crystal as relaxed in vdW-DF2", "program": "VASP 6.6.1", "run_in": "vdW-DF2", "as_run": ["VASP strained the relaxed crystal, in vdW-DF2."], "in_general": "The cell is strained slightly along each independent direction, its atoms are relaxed, and the elastic constants are read from the stresses, in the ground state's own method and magnetic order. The moduli are Hill's means for a dense polycrystal at 0 K. They say how a perfect crystal gives at first, and nothing of when it yields or breaks. Our DFT code, VASP or ABINIT gives the forces and stresses, and our own scripts fit the constants to them. Outside our DFT code they also relax the atoms, and they correct VASP's stress for its cutoff."}, "notes": ["VASP strained the relaxed crystal, in vdW-DF2."], "values": {"bulk_modulus_in_GPa": null, "shear_modulus_in_GPa": null, "Young's_modulus_in_GPa": null}, "structure": {"cell": {"a": 12.886, "b": 4.185, "c": 5.5, "beta": 103.46}, "sites": [["Ni", "2a", 0, 0, 0], ["Ni", "4i", 0.221, 0, 0.3366], ["Sn", "4i", 0.1721, 0, 0.8184], ["Sn", "4i", 0.426, 0, 0.6869]], "relaxed_in": "vdW-DF2", "starting_structure": "a measured one from the Crystallography Open Database"}, "notes_on_the_results": {"notes": ["Stiffness: no result. A strained cell's calculation didn't finish."]}, "run_times": {"this_calculation": ["The learned potential PET-OMat, finite-difference Hessian to precondition DFT's relaxation, 8 runs (7 atoms): 6 to 7 s each on 4 vCPUs (AMD EPYC), summing to 54 s.", "VASP, vdW-DF2 relaxation in a fixed cell for the elastic constants, 7 runs (7 atoms, 3,328 k-points): from 77 min (3 steps) to 5.0 h (4 steps) on 16 vCPUs (AMD EPYC), summing to 16 h.", "VASP, vdW-DF2 relaxation in a fixed cell for the elastic constants, unfinished (7 atoms, 3,328 k-points): 6.3 h on 16 vCPUs (AMD EPYC).", "Together these used 363 vCPU-hours."]}}